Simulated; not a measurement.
{"formula": "Hf5C4O", "space_group": "C2/m", "property": "orbital make-up of the electronic states", "method": {"name": "r²SCAN, with Löwdin's projections of the states", "program": "our DFT code", "known_error": "In our tests on 61 crystals, our DFT code and VASP agreed within 0.05 eV on a centre and 1 point on a share nine times in ten, but another choice of orbitals often changes a share by 10 to 60% of itself, and typically moves a centre by 0.1 eV, or by 0.3 for an early metal's d and 0.7 for a metal's p."}, "notes": ["Our DFT code projects the states on free atoms' orbitals, made orthogonal by Löwdin's method, and our own script averages over energy, so counts and shares are approximate.", "A shell's centre is the mean energy of the middle 80% of its filled states, over all its element's atoms, and its marks are the means around their 10% and 90% points. Its count includes its share of the bonds, so a formally empty shell has one too.", "What a shell has below the lowest energy that is counted, as in the 2s bands of N, O and F, is left out, so its count can be short.", "Energies are from the Fermi level, and states are counted down to −12 eV. A shell may have gaps between its marks, so its centre is a mean and needn't be a level. Weight in a distant band can pull a mark far out, and the centre too.", "Densities of states are of both spins, and are converged to about 5%, except beside narrow peaks and in dips. Those at the Fermi level are averaged over about 0.1 eV, so beside a steep edge they take in its tail.", "The rest of the states lies in shells that aren't named, such as most elements' outer s, or in no orbital, as between the atoms. Most metals' empty p shells aren't projected on, so their neighbours' counts and shares take in part of that weight.", "These states are calculated without spin–orbit coupling, which would split Hf 5d."], "values": {"filled_shells": {"Hf 5d": {"electrons_per_atom": 2.6, "centre_eV": -4.32, "lower_mark_eV": -9.9, "upper_mark_eV": -1.5}, "C 2p": {"electrons_per_atom": 3.4, "centre_eV": -3.64, "lower_mark_eV": -5.5, "upper_mark_eV": -2.0}, "O 2p": {"electrons_per_atom": 4.9, "centre_eV": -6.85, "lower_mark_eV": -7.6, "upper_mark_eV": -4.5}}, "states_at_the_fermi_level_per_eV_per_atom": 0.22, "mean_states_per_eV_per_atom_in_ranges_from_the_fermi_level": {"−1.5 to 0 eV": 0.14, "−0.3 to 0 eV": 0.19, "0 to 0.3 eV": 0.22, "0 to 1.5 eV": 0.27}, "shares_at_the_fermi_level_percent": {"Hf 5d": 72, "C 2p": 20, "O 2p": 4, "the rest": 4}, "states_at_the_fermi_level_per_eV_per_atom_of_its_element": {"Hf 5d": 0.31, "C 2p": 0.11, "O 2p": 0.088}}, "structure": {"cell": {"a": 10.836, "b": 3.27, "c": 8.021, "beta": 119.44}, "sites": [["Hf", "2a", 0, 0, 0], ["Hf", "4i", 0.2038, 0, 0.8078], ["Hf", "4i", 0.396, 0, 0.6083], ["C", "4i", 0.2016, 0, 0.3049], ["C", "4i", 0.4002, 0, 0.1036], ["O", "2c", 0, 0, 0.5]], "relaxed_in": "r²SCAN", "starting_structure": "a calculated one from the Alexandria database"}, "ground_state": {"method": "r²SCAN", "program": "our DFT code", "energy_above_hull_meV_per_atom": 15, "magnetic_order": "none"}, "notes_on_the_results": {"notes": ["Within 1.5 eV of the Fermi level the density of states, per eV and atom and averaged over about 0.1 eV, is highest (0.39) at +1.45 eV. Within 1.5 eV of the Fermi level it is lowest (0.10) at −1.15 eV."]}, "run_times": {"this_property": ["Our DFT code, r²SCAN single point with density of states (10 atoms, 12×12×12 k-mesh, 22×22×22 k-mesh for the density of states): 2.6 min on 16 vCPUs (AMD EPYC)."]}}